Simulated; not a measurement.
{"formula": "V4O7", "space_group": "P-1", "property": "the elastic constants, and the bulk, shear and Young's moduli, in HSE06", "method": {"name": "small strains in HSE06, starting from the crystal as relaxed in HSE06", "program": "dft", "run_in": "HSE06", "as_run": ["The DFT code strained the relaxed crystal in HSE06. Its stresses aren't corrected for its coarse k-mesh, since r²SCAN may not hold this insulator's state."], "in_general": "The crystal is relaxed in HSE06, with D3 dispersion if its ground state is in HSE06+D3 or has layers, chains or molecules, and strained slightly along each independent direction, in its magnetic order. Each cell's atoms are relaxed on a coarse k-mesh, and r²SCAN's change of stress on a fine one corrects for that, except in magnetic, correlated or nearly gapless insulators. The moduli are Hill's means at 0 K. The DFT code relaxes the crystal and each strained cell's atoms, and gives the stresses. Our own scripts combine them and fit the constants."}, "notes": ["The DFT code strained the relaxed crystal in HSE06. Its stresses aren't corrected for its coarse k-mesh, since r²SCAN may not hold this insulator's state."], "values": {"bulk_modulus_in_HSE06_in_GPa": 220, "shear_modulus_in_HSE06_in_GPa": 99, "Young's_modulus_in_HSE06_in_GPa": 259}, "structure": {"cell": {"a": 5.524, "b": 6.833, "c": 6.96, "alpha": 63.45, "beta": 71.36, "gamma": 76.34}, "sites": [["V", "2i", 0.187, 0.0994, 0.2573], ["V", "2i", 0.1873, 0.1041, 0.7537], ["V", "2i", 0.27, 0.6343, 0.5923], ["V", "2i", 0.2839, 0.6285, 0.0856], ["O", "2i", 0.029, 0.1688, 0.0151], ["O", "2i", 0.0897, 0.4079, 0.2489], ["O", "2i", 0.1637, 0.7733, 0.3017], ["O", "2i", 0.1999, 0.9458, 0.5729], ["O", "2i", 0.3579, 0.3264, 0.5945], ["O", "2i", 0.403, 0.5248, 0.8487], ["O", "2i", 0.4507, 0.8886, 0.8726]], "relaxed_in": "HSE06", "starting_structure": "a measured one from the Crystallography Open Database"}, "notes_on_the_results": {"notes": ["Elastic constants in GPa (atoms relaxed under strains of about 1%, x along a and y in the plane of a and b): C₁₁ = 348, C₁₂ = 140, C₁₃ = 172, C₂₂ = 370, C₂₃ = 141, C₃₃ = 363, C₄₄ = 95.4, C₅₅ = 118, C₆₆ = 88.0, C₁₄ = −14.4, C₁₅ = −30.2, C₁₆ = −11.1, C₂₄ = −12.5, C₂₅ = −14.2, C₂₆ = −1.2, C₃₄ = 9.7, C₃₅ = 14.4, C₃₆ = 6.4, C₄₅ = −0.1, C₄₆ = 3.3, C₅₆ = −8.7.", "A polycrystal, by Hill's mean: bulk modulus 220 GPa, shear modulus 99.4 GPa, Young's modulus 259 GPa, Poisson's ratio 0.30."]}, "run_times": {"this_calculation": ["HSE06 relaxation in a fixed cell for the elastic constants, 13 runs (44 atoms, 16 k-points, spin-polarised): from 31 min (6 steps) to 2.1 h (11 steps) on 32 vCPUs, summing to 14 h."]}}